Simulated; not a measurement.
{"formula": "Ac3Si2S8I", "space_group": "C2/c", "property": "point defect", "of": {"defect": "Zr on Ac's site", "site": ["Ac", "8f", 0.1953, 0.3831, 0.6782]}, "method": {"name": "HSE06 supercell at one k-point, with the atoms held where r²SCAN+rVV10 left them after a search in PBEsol, and corrected for its size", "program": "VASP 6.6.1, with our DFT code for the band gap and the permittivities, and pydefect 0.10.1 for the correction", "known_error": "Twenty donors' levels were 0.13 eV from measured ones on average, but the eight deeper than 0.1 eV were 0.3 off and the worst 1.2."}, "notes": ["Charges from +1 to −3 were calculated, in a supercell of 84 atoms whose images lie 11.1 Å apart. There, at one mean-value k-point, away from Γ, VASP relaxed 22 defect structures with PBEsol, and then, with r²SCAN+rVV10, the best at each charge that the defect held. A relaxation stops, often at its first step in the second functional, once it is predicted to gain under 4 meV more in the first or 8 meV in the second, and that gain is counted. One that runs out of steps may have up to 50 meV left. The size correction (after Kumagai and Oba) uses a static permittivity of 10.8 to 12.1 by axis. Of two sites it is on the one that is lowest at a charge of +1, by 0.36 eV in PBEsol. Its other charges were started only there, and on another site its levels may differ.", "Where Zr has a partly filled d or f shell, its levels are less sure, since its structures and spins come from semilocal functionals, and a hybrid too can misplace such a shell.", "Each charge's spin was chosen at a k-point that splits degenerate levels, and in PBEsol unless another came close there, so a higher one may be the true one. Only the nearest neighbours are listed, so longer bonds may be left out.", "The remaining notes are on the crystal's structure and ground state.", "The gap in r²SCAN+rVV10 is typically 20 to 30% too narrow, by our tests."], "caution": "Some of these results are doubtful; see the notes after them.", "structure": {"cell": {"a": 16.533, "b": 8.113, "c": 11.149, "beta": 98.15}, "sites": [["Ac", "4e", 0, 0.0891, 0.25], ["Ac", "8f", 0.1953, 0.3831, 0.6782], ["Si", "8f", 0.1599, 0.0374, 0.0304], ["S", "8f", 0.0702, 0.1467, 0.5416], ["S", "8f", 0.1457, 0.2379, 0.1461], ["S", "8f", 0.1515, 0.1042, 0.8459], ["S", "8f", 0.2223, 0.4313, 0.4146], ["I", "4e", 0, 0.5155, 0.25]], "relaxed_in": "r²SCAN+rVV10", "starting_structure": "a guess, made by putting other elements into another crystal's structure, and relaxing or resizing it with learned potentials"}, "values": {"host_band_gap_eV": 4.01, "stable_charges": [1, 0, -1], "transition_levels": [{"charges": "+1/0", "above_valence_band_eV": 1.98, "below_conduction_band_eV": 2.03}, {"charges": "0/-1", "above_valence_band_eV": 3.16, "below_conduction_band_eV": 0.84}]}, "ground_state": {"method": "r²SCAN+rVV10", "program": "our DFT code", "energy_above_hull_meV_per_atom": 0, "magnetic_order": "none"}, "notes_on_the_results": {"notes": ["VASP then ran HSE06 on five of the defect's structures and on the perfect cell, with the atoms held. Those are the states that were stable in r²SCAN or might become so, with any other spin that lay lowest in PBEsol but that neither of the two could hold, and the hybrid hasn't tested any other charge. The valence-band top is the perfect cell's highest level, moved by r²SCAN's step from its k-point to the true top, and the gap of 4.0 eV is HSE06's by our DFT code. These values leave out spin–orbit coupling, which narrows the ground state's gap by 0.08 eV.", "As the Fermi level rises through the gap, the defect's charge goes from +1 to 0, then −1. (+1/0) lies 1.98 eV above the valence-band top and 2.03 eV below the conduction-band bottom. (0/−1) lies 3.16 eV above the valence-band top and 0.84 eV below the conduction-band bottom.", "Counting from the valence-band top, the study from r²SCAN+rVV10's energies, in the same gap, has (+1/0) at 2.06 eV; (0/−1) at 3.15 eV.", "At a charge of +1, it has 7 S at 2.67 to 2.96 Å, where Ac had 8 S at 3.01 to 3.20 Å and 1 I at 3.53 Å (of which 1 S is now 3.57 Å away and 1 I is now 3.90 Å away), and lies 0.5 Å off the site. At a charge of 0, with one unpaired electron and 90% of the atoms' spin on one Zr, it has 7 S at 2.68 to 2.94 Å, where Ac had 8 S at 3.01 to 3.20 Å and 1 I at 3.53 Å (of which 1 S is now 3.60 Å away and 1 I is now 4.18 Å away), and lies 0.6 Å off the site. At a charge of −1, with two unpaired electrons and 88% of the atoms' spin on one Zr, it has 7 S at 2.68 to 3.14 Å, where Ac had 8 S at 3.01 to 3.20 Å and 1 I at 3.53 Å (of which 1 S is now 3.87 Å away and 1 I is now 4.36 Å away), and lies 0.8 Å off the site.", "HSE06 often makes so wide a gap too narrow, by a few tenths of an eV or, in the widest, by over 2 eV, so levels may lie further from one edge or both than is given, and one just inside the true gap may be missed."]}, "run_times": {"this_property": ["Our DFT code, r²SCAN single point (28 atoms, 18 k-points): 1.7 min on 4 vCPUs (Intel Xeon).", "Our DFT code, r²SCAN single point (28 atoms, 64 k-points): 20 s on 16 vCPUs (AMD EPYC).", "Our DFT code, r²SCAN single point with band energies, 4 runs (28 atoms): from 19 s (18 k-points, bands at 24 k-points) to 1.9 min (18 k-points, bands at 50 k-points) on 16 vCPUs, summing to 3.4 min.", "Our DFT code, HSE06 single point with band energies (28 atoms, 9 k-points, bands at 1 k-point): 5.7 min on 32 vCPUs (Intel Xeon).", "Our DFT code, r²SCAN DFPT Γ-point phonons, permittivity and Born charges with their ground state (28 atoms, 18 k-points, 144-point k-mesh for the field's response in a reduced basis): 85 min on 16 vCPUs (Intel Xeon).", "pydefect, finite-size charge corrections, 27 runs: 2 to 4 s each on 4 vCPUs, summing to 72 s.", "Its runs, timed or not, include those on the perfect crystal, and the semilocal search for the defect's structures."]}}